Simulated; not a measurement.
{"formula": "Mo2Rh3Ir3", "space_group": "Pm", "property": "orbital make-up of the electronic states", "method": {"name": "r²SCAN, with Löwdin's projections of the states", "program": "our DFT code", "known_error": "In our tests on 61 crystals, our DFT code and VASP agreed within 0.05 eV on a centre and 1 point on a share nine times in ten, but another choice of orbitals often changes a share by 10 to 60% of itself, and typically moves a centre by 0.1 eV, or by 0.3 for an early metal's d and 0.7 for a metal's p."}, "notes": ["Our DFT code projects the states on free atoms' orbitals, made orthogonal by Löwdin's method, and our own script averages over energy, so counts and shares are approximate.", "A shell's centre is the mean energy of the middle 80% of its filled states, over all its element's atoms, and its marks are the means around their 10% and 90% points. Its count includes its share of the bonds, so a formally empty shell has one too.", "Energies are from the Fermi level, and states are counted down to −12 eV, or −17 for Mo 4d. A shell may have gaps between its marks, so its centre is a mean and needn't be a level. Weight in a distant band can pull a mark far out, and the centre too.", "Densities of states are of both spins, and are converged to about 5%, except beside narrow peaks and in dips. Those at the Fermi level are averaged over about 0.1 eV, so beside a steep edge they take in its tail.", "The rest of the states lies in shells that aren't named, such as most elements' outer s, or in no orbital, as between the atoms. Most metals' empty p shells aren't projected on, so their neighbours' counts and shares take in part of that weight.", "These states are calculated without spin–orbit coupling, which would split Ir 5d."], "values": {"filled_shells": {"Mo 4d": {"electrons_per_atom": 5.1, "centre_eV": -3.58, "lower_mark_eV": -6.4, "upper_mark_eV": -1.1}, "Rh 4d": {"electrons_per_atom": 8.1, "centre_eV": -3.57, "lower_mark_eV": -6.1, "upper_mark_eV": -1.2}, "Ir 5d": {"electrons_per_atom": 7.8, "centre_eV": -3.93, "lower_mark_eV": -6.4, "upper_mark_eV": -1.3}}, "states_at_the_fermi_level_per_eV_per_atom": 0.68, "mean_states_per_eV_per_atom_in_ranges_from_the_fermi_level": {"−1.5 to 0 eV": 0.7, "−0.3 to 0 eV": 0.58, "0 to 0.3 eV": 0.78, "0 to 1.5 eV": 1.08}, "shares_at_the_fermi_level_percent": {"Rh 4d": 37, "Ir 5d": 32, "Mo 4d": 25, "the rest": 6}, "states_at_the_fermi_level_per_eV_per_atom_of_its_element": {"Mo 4d": 0.69, "Rh 4d": 0.66, "Ir 5d": 0.57}}, "structure": {"cell": {"a": 5.471, "b": 4.365, "c": 5.481, "beta": 119.86}, "sites": [["Mo", "1a", 0, 0, 0], ["Mo", "1b", 0.3342, 0.5, 0.6709], ["Rh", "1a", 0.002, 0, 0.5006], ["Rh", "1a", 0.5006, 0, 0.501], ["Rh", "1b", 0.8355, 0.5, 0.1712], ["Ir", "1a", 0.5028, 0, 0.0032], ["Ir", "1b", 0.3367, 0.5, 0.1723], ["Ir", "1b", 0.8339, 0.5, 0.6694]], "relaxed_in": "r²SCAN", "starting_structure": "a calculated one from the Open Quantum Materials Database"}, "ground_state": {"method": "r²SCAN", "program": "our DFT code", "energy_above_hull_meV_per_atom": 1, "magnetic_order": "none"}, "notes_on_the_results": {"notes": ["Within 1.5 eV of the Fermi level the density of states, per eV and atom and averaged over about 0.1 eV, is highest (1.49) at the lower end of that range. Within 1.5 eV of the Fermi level it is lowest (0.45) at −0.75 eV."]}, "run_times": {"this_property": ["Our DFT code, r²SCAN single point with density of states (8 atoms, 8×8×8 k-mesh, 2,940-point k-mesh for the density of states): 1.8 min on 16 vCPUs (Intel Xeon)."]}}